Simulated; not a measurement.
{"material": "amorphous SiO₂/largely crystalline HfO₂ with an oxide layer of 50% Ce and 50% Ge", "family": "dipole layers between amorphous silica and largely crystalline hafnia", "design": {"dopant": "Ge", "codopant": "Ce", "share": 50}, "added_cations_1e14_per_cm2": {"Ce": 3.63, "Ge": 3.63}, "method": "Learned potentials made this structure. NEP89 quenched the two films, and PET-MAD relaxed them, and then, with every mass set to 25 u, melted the middle of the stack at 5000 K, held it at 3200 K for 4.5 ps, cooled it to 1400 K in 9 ps and then to 100 K, and relaxed it. r²SCAN at 500 eV (PAW, Γ point, dipole correction) then relaxed it for up to 12 steps, towards 0.12 eV/Å. Atoms tagged 0 stayed where the potentials put them, and those tagged 2 moved as one body. The undoped stacks' and crystalline oxides' values were calculated beforehand in the DFT code, with the same PAW files. A threshold shift is the vacuum step of a blank, which is the same stack with a layer of HfO₂, less this stack's.", "check_against_measurements": "This method missed its check: for six elements, differences between mean shifts were 0.32 V off, where 0.25 was allowed and predicting no change gives 0.44. That supports a large change's direction, and not its size. The other quantities are unchecked. No measured shift was compared for Ce. No measured shift was compared for Ge.", "limits": "There is no silicon channel, gate metal or fixed charge, and the layer was put at the interface by hand. The potentials have no explicit long-range electrostatics. PET-MAD's energies favour large dipoles more than r²SCAN's do, so it probably exaggerates differences between layers. The slab's free faces can set its gap. The melt's height is fixed by an assumed volume for each oxide, which the added thickness mostly repeats.", "note": "This is one small glass. Its step scatters from glass to glass by 0.6 to 1.2 V, depending on the layer, so only the mean of many is a prediction. A state's shares are as the DFT code divides it among the atoms, and another division would give other shares.", "zero_of_the_shifts": "The blank only adds HfO₂ to HfO₂, which should shift nothing, yet its vacuum step lies 0.26 ± 0.05 V from that of the stack with no layer, for an unknown cause. So the zero of these shifts is unsure by about that much, and those from the blank were mostly more negative than the measured ones.", "threshold_shift_of_all_cells_V": {"mean": -0.392, "standard_error": 0.061, "cells": 122, "mean_from_the_stack_with_no_layer": -0.126}, "r2SCAN": {"vacuum_step_hafnia_less_silica_eV": -1.111, "slab_gap_eV": 1.511, "highest_filled_state_shares": {"O": 0.95, "Si": 0.0, "Hf": 0.05, "Ce": 0.0, "Ge": 0.0}, "lowest_empty_state_shares": {"O": 0.03, "Si": 0.0, "Hf": 0.0, "Ce": 0.97, "Ge": 0.0}, "threshold_shift_V": -0.68, "largest_force_left_eV_per_angstrom": 0.062, "dopants": {"Ce": {"effective_coordination_number": 4.08, "oxygen_bond_angstrom": 2.181, "share_of_its_oxygens_on_Si": 0.35, "share_of_its_oxygens_on_Hf": 0.47}, "Ge": {"effective_coordination_number": 4.1, "oxygen_bond_angstrom": 1.774, "share_of_its_oxygens_on_Si": 0.21, "share_of_its_oxygens_on_Hf": 0.5}}, "Si_O_Si_bridges": 43, "oxygens_on_one_Si": 10, "O_O_bonds": 0}, "structure_from_the_learned_potentials": {"cell_angstrom": [10.5, 10.5, 29.0], "elements": "O O Si O Si O Si O O O O Si O Si O O Si O O O O O O Si O O O O Si O O O Si Si Si O O Si O O Si O Si O O Si Si O O Si O Si Si O Si Si O O O O O O O O O O O Si O O Si Si Hf O O Hf O Hf Hf O O O O O O Hf O Hf O O O O O Hf Hf O Hf Hf O O Hf Hf O O Hf Hf Hf O O Hf O Hf O O O O O O Hf Hf O O O Hf O Hf O O O O O O O O O O O O Hf O O O Hf Hf Ce O O O Ge O Ge Ce O O Ge O O O O O O O Ce Ce O O O Ge", "tags": "111000110001001010101111110011110111101001001100010100001011100110110101222222112212222211212222122111211211212111222212121211211121111121121121111111111111111111111111", "positions_angstrom": [[7.332, 3.349, 10.528], [3.388, 5.272, 9.925], [0.84, 6.949, 11.199], [10.055, 2.446, 8.849], [4.059, 4.326, 5.899], [10.076, 6.903, 7.691], [4.489, 5.746, 11.004], [8.298, 1.645, 12.292], [9.13, 8.247, 5.813], [6.52, 6.773, 7.654], [8.006, 0.011, 5.745], [4.288, 8.678, 10.51], [5.602, 4.932, 5.834], [1.937, 6.441, 5.592], [1.239, 7.42, 9.669], [5.473, 0.71, 6.482], [2.429, 2.843, 17.043], [7.048, 4.171, 7.886], [7.366, 7.197, 12.526], [9.766, 10.467, 7.598], [8.962, 0.437, 10.053], [4.059, 7.292, 11.327], [3.276, 9.406, 9.453], [2.975, 0.493, 9.219], [4.935, 3.324, 9.188], [9.826, 7.38, 11.505], [3.003, 5.303, 5.053], [2.064, 6.485, 7.217], [7.969, 0.393, 11.31], [9.302, 4.105, 12.164], [2.088, 3.264, 9.082], [1.09, 3.172, 16.178], [3.913, 1.186, 6.326], [8.314, 7.888, 11.413], [6.369, 4.068, 9.426], [4.288, 5.134, 12.488], [1.739, 7.499, 12.439], [9.46, 9.825, 6.108], [5.926, 5.45, 10.249], [7.665, 1.368, 7.939], [1.809, 9.397, 5.849], [7.962, 7.769, 9.806], [6.841, 5.403, 6.831], [6.835, 9.361, 7.858], [5.49, 8.22, 9.594], [0.412, 4.028, 12.047], [6.793, 7.977, 8.713], [0.389, 10.054, 5.324], [3.007, 0.001, 5.616], [4.944, 0.737, 11.462], [3.948, 2.685, 5.607], [3.479, 4.036, 8.898], [1.074, 7.456, 8.052], [0.328, 6.162, 5.286], [9.141, 1.09, 8.614], [9.542, 6.713, 6.164], [6.435, 0.586, 10.839], [3.537, 4.511, 7.38], [3.932, 1.229, 10.297], [7.028, 3.683, 13.309], [0.903, 5.322, 11.234], [3.166, 1.264, 7.771], [1.465, 8.93, 7.412], [0.75, 2.68, 11.237], [5.446, 4.732, 15.2], [2.218, 7.992, 5.087], [8.285, 9.448, 11.93], [7.954, 3.233, 12.053], [8.254, 5.712, 6.051], [1.433, 0.781, 9.599], [6.946, 0.243, 6.988], [0.943, 2.324, 9.688], [9.749, 8.832, 23.509], [2.746, 2.335, 21.94], [7.994, 4.739, 23.936], [7.998, 0.925, 22.421], [9.744, 2.337, 21.938], [4.496, 0.925, 22.424], [4.501, 5.124, 18.642], [7.944, 1.057, 20.225], [2.746, 7.583, 21.924], [0.997, 9.977, 23.941], [4.522, 8.748, 19.373], [8.0, 9.981, 23.942], [9.748, 5.056, 22.121], [6.248, 8.834, 23.513], [6.246, 10.31, 22.132], [0.999, 6.171, 22.404], [9.553, 4.837, 14.938], [9.798, 9.323, 18.334], [4.494, 9.98, 23.947], [9.726, 6.733, 18.048], [9.752, 7.583, 21.921], [2.748, 3.588, 23.522], [6.247, 3.592, 23.517], [7.995, 2.295, 23.893], [2.962, 2.49, 19.891], [9.746, 3.589, 23.52], [9.749, 10.31, 22.125], [5.258, 3.16, 18.006], [4.323, 8.718, 17.123], [7.597, 4.531, 15.276], [4.499, 2.293, 23.897], [10.152, 4.133, 19.081], [6.244, 7.638, 19.689], [0.997, 0.924, 22.42], [9.557, 2.504, 19.852], [1.048, 6.555, 20.247], [0.997, 7.535, 23.88], [9.865, 7.784, 19.826], [0.998, 4.733, 23.937], [8.482, 5.164, 18.576], [6.844, 10.272, 14.006], [4.422, 6.389, 20.302], [6.247, 5.056, 22.116], [8.0, 7.541, 23.875], [6.242, 2.336, 21.937], [2.749, 5.053, 22.123], [2.72, 7.746, 19.726], [7.998, 6.174, 22.402], [2.728, 3.93, 18.242], [4.499, 4.738, 23.938], [8.193, 6.379, 20.273], [2.747, 8.832, 23.512], [0.99, 1.434, 20.217], [7.828, 10.131, 18.498], [0.993, 2.29, 23.894], [9.564, 8.27, 15.057], [7.904, 8.833, 20.009], [4.525, 0.128, 16.734], [6.249, 7.586, 21.923], [3.488, 6.74, 17.95], [4.501, 3.782, 20.234], [1.088, 9.102, 20.133], [9.702, 1.397, 18.107], [7.771, 3.605, 19.839], [4.501, 7.54, 23.875], [6.469, 1.123, 18.171], [6.171, 2.399, 19.792], [2.747, 10.308, 22.128], [6.338, 5.943, 18.508], [4.408, 1.201, 20.243], [4.498, 6.172, 22.402], [1.028, 10.438, 18.604], [3.241, 7.24, 13.983], [7.927, 3.991, 17.08], [9.046, 1.91, 15.024], [5.028, 7.94, 15.297], [5.209, 1.725, 16.924], [4.51, 9.684, 11.773], [9.786, 1.006, 16.368], [0.472, 7.906, 16.318], [3.686, 2.577, 16.035], [2.504, 8.458, 15.399], [7.502, 0.961, 14.999], [2.338, 1.542, 18.054], [7.491, 6.446, 15.611], [6.474, 8.735, 17.833], [0.682, 0.026, 16.393], [6.281, 2.129, 15.51], [8.226, 10.492, 16.373], [2.311, 8.994, 17.967], [7.26, 8.121, 14.55], [4.687, 3.457, 13.925], [1.232, 3.872, 13.453], [1.649, 5.947, 15.307], [4.827, 1.727, 12.705], [0.713, 4.5, 15.021]]}, "structure_after_r2SCAN": {"cell_angstrom": [10.5, 10.5, 29.0], "elements": "O O Si O Si O Si O O O O Si O Si O O Si O O O O O O Si O O O O Si O O O Si Si Si O O Si O O Si O Si O O Si Si O O Si O Si Si O Si Si O O O O O O O O O O O Si O O Si Si Hf O O Hf O Hf Hf O O O O O O Hf O Hf O O O O O Hf Hf O Hf Hf O O Hf Hf O O Hf Hf Hf O O Hf O Hf O O O O O O Hf Hf O O O Hf O Hf O O O O O O O O O O O O Hf O O O Hf Hf Ce O O O Ge O Ge Ce O O Ge O O O O O O O Ce Ce O O O Ge", "tags": "111000110001001010101111110011110111101001001100010100001011100110110101222222112212222211212222122111211211212111222212121211211121111121121121111111111111111111111111", "positions_angstrom": [[7.292, 3.301, 10.45], [3.351, 5.33, 9.828], [0.765, 6.913, 11.148], [10.055, 2.446, 8.849], [4.059, 4.326, 5.899], [10.076, 6.903, 7.691], [4.444, 5.767, 10.921], [8.202, 1.637, 12.248], [9.13, 8.247, 5.813], [6.52, 6.773, 7.654], [8.006, 0.011, 5.745], [4.269, 8.67, 10.476], [5.602, 4.932, 5.834], [1.937, 6.441, 5.592], [1.199, 7.46, 9.664], [5.473, 0.71, 6.482], [2.148, 2.957, 16.804], [7.048, 4.171, 7.886], [7.255, 7.208, 12.487], [9.766, 10.467, 7.598], [8.967, 0.427, 10.05], [4.023, 7.298, 11.301], [3.264, 9.383, 9.409], [2.96, 0.468, 9.192], [4.897, 3.321, 9.191], [9.756, 7.3, 11.523], [3.003, 5.303, 5.053], [2.064, 6.485, 7.217], [7.938, 0.359, 11.275], [9.247, 4.067, 12.044], [2.077, 3.251, 9.077], [0.776, 3.268, 15.994], [3.913, 1.186, 6.326], [8.266, 7.863, 11.414], [6.333, 4.064, 9.395], [4.152, 5.105, 12.358], [1.678, 7.44, 12.379], [9.46, 9.825, 6.108], [5.9, 5.445, 10.22], [7.665, 1.368, 7.939], [1.809, 9.397, 5.849], [7.958, 7.776, 9.8], [6.841, 5.403, 6.831], [6.835, 9.361, 7.858], [5.477, 8.197, 9.58], [0.352, 4.027, 11.94], [6.793, 7.977, 8.713], [0.389, 10.054, 5.324], [3.007, 0.001, 5.616], [4.944, 0.706, 11.401], [3.948, 2.685, 5.607], [3.452, 4.035, 8.884], [1.074, 7.456, 8.052], [0.328, 6.162, 5.286], [9.141, 1.09, 8.614], [9.542, 6.713, 6.164], [6.416, 0.508, 10.75], [3.537, 4.511, 7.38], [3.917, 1.206, 10.259], [6.915, 3.732, 13.167], [0.827, 5.289, 11.071], [3.166, 1.264, 7.771], [1.465, 8.93, 7.412], [0.764, 2.644, 11.23], [5.228, 4.889, 14.951], [2.218, 7.992, 5.087], [8.278, 9.429, 11.927], [7.883, 3.224, 11.974], [8.254, 5.712, 6.051], [1.421, 0.754, 9.577], [6.946, 0.243, 6.988], [0.944, 2.297, 9.676], [9.454, 8.98, 23.227], [2.45, 2.483, 21.658], [7.699, 4.887, 23.654], [7.702, 1.073, 22.139], [9.448, 2.485, 21.656], [4.201, 1.073, 22.142], [4.22, 5.263, 18.366], [7.658, 1.204, 19.942], [2.45, 7.73, 21.642], [0.702, 10.125, 23.659], [4.232, 8.889, 19.075], [7.705, 10.129, 23.66], [9.452, 5.203, 21.839], [5.952, 8.982, 23.231], [5.95, 10.457, 21.85], [0.703, 6.318, 22.122], [9.357, 5.035, 14.692], [9.52, 9.451, 18.075], [4.198, 10.128, 23.665], [9.484, 6.873, 17.777], [9.457, 7.731, 21.639], [2.452, 3.736, 23.24], [5.951, 3.739, 23.235], [7.699, 2.443, 23.611], [2.691, 2.642, 19.632], [9.45, 3.737, 23.238], [9.453, 10.457, 21.844], [4.97, 3.282, 17.742], [4.009, 8.844, 16.874], [7.392, 4.732, 15.038], [4.203, 2.441, 23.615], [9.866, 4.271, 18.8], [5.96, 7.773, 19.402], [0.702, 1.072, 22.138], [9.265, 2.65, 19.576], [0.766, 6.688, 19.958], [0.702, 7.682, 23.598], [9.571, 7.926, 19.555], [0.702, 4.881, 23.656], [8.206, 5.306, 18.29], [6.614, 10.391, 13.77], [4.126, 6.538, 20.014], [5.952, 5.204, 21.834], [7.704, 7.688, 23.593], [5.947, 2.484, 21.655], [2.453, 5.201, 21.842], [2.422, 7.877, 19.474], [7.702, 6.322, 22.12], [2.452, 4.074, 17.963], [4.203, 4.885, 23.656], [7.906, 6.523, 19.978], [2.451, 8.979, 23.23], [0.694, 1.577, 19.949], [7.551, 10.264, 18.237], [0.697, 2.438, 23.612], [9.376, 8.42, 14.842], [7.608, 8.98, 19.748], [4.227, 0.246, 16.435], [5.954, 7.734, 21.641], [3.214, 6.876, 17.653], [4.223, 3.932, 19.966], [0.789, 9.248, 19.894], [9.432, 1.515, 17.845], [7.48, 3.755, 19.541], [4.205, 7.688, 23.593], [6.172, 1.232, 17.912], [5.892, 2.537, 19.522], [2.452, 10.456, 21.846], [6.054, 6.072, 18.23], [4.12, 1.348, 19.966], [4.202, 6.32, 22.121], [0.734, 10.583, 18.375], [3.172, 7.193, 13.911], [7.695, 4.093, 16.797], [8.8, 2.061, 14.81], [4.852, 8.023, 15.071], [4.922, 1.824, 16.689], [4.479, 9.672, 11.739], [9.542, 1.114, 16.112], [0.297, 8.03, 16.106], [3.394, 2.704, 15.781], [2.381, 8.507, 15.272], [7.258, 1.116, 14.74], [2.078, 1.663, 17.811], [7.304, 6.614, 15.54], [6.207, 8.865, 17.558], [0.438, 0.132, 16.148], [6.013, 2.23, 15.293], [7.976, 10.605, 16.098], [2.004, 9.118, 17.738], [7.12, 8.298, 14.452], [4.497, 3.471, 13.767], [1.149, 3.992, 13.361], [1.464, 6.043, 15.2], [4.842, 1.739, 12.603], [0.493, 4.633, 14.867]]}, "run_times": ["melt and quench of 2 cells with the learned potential PET-MAD, 64 runs (168 atoms): 2,917 to 5,629 s each on 4 vCPUs (AMD EPYC, Intel Xeon).", "r²SCAN relaxation, 128 runs (168 atoms): 474 to 12,619 s each on 16 vCPUs (AMD EPYC, Intel Xeon).", "HSE06 single point, 4 runs (168 atoms): 518 to 1,249 s each on 16 vCPUs (AMD EPYC, Intel Xeon)."]}